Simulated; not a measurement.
{"formula": "Fr4ZnSb2", "space_group": "R-3m", "property": "orbital make-up of the electronic states", "method": {"name": "r²SCAN+rVV10, with Löwdin's projections of the states", "program": "our DFT code", "known_error": "In our tests on 61 crystals, our DFT code and VASP agreed within 0.05 eV on a centre and 1 point on a share nine times in ten, but another choice of orbitals often changes a share by 10 to 60% of itself, and typically moves a centre by 0.1 eV, or by 0.3 for an early metal's d and 0.7 for a metal's p."}, "notes": ["Our DFT code projects the states on free atoms' orbitals, made orthogonal by Löwdin's method, and our own script averages over energy, so counts and shares are approximate.", "A shell's centre is the mean energy of the middle 80% of its filled states, over all its element's atoms, and its marks are the means around their 10% and 90% points. Its count includes its share of the bonds, so a formally empty shell has one too.", "In our tests against measurement (in arXiv:1505.05245 and arXiv:2007.11150), r²SCAN put the d states of Zn and Cd 1.6 to 3.2 eV too high.", "Energies are from the valence-band top, and states are counted down to −17 eV. A shell may have gaps between its marks, so its centre is a mean and needn't be a level. Weight in a distant band can pull a mark far out, and the centre too.", "The shares of the highest filled and the lowest empty state are means over any states that are degenerate with them. Those within 0.3 eV can differ, since a flatter band nearby can outweigh that state.", "These states are calculated without spin–orbit coupling, which would split Sb 5p.", "The remaining notes are on the crystal's structure and ground state.", "Nearly all the compounds of Fr from which the hull is built are copies of like elements' compounds, so a missing competing phase is likelier than usual.", "Without spin–orbit coupling, a narrow gap in r²SCAN+rVV10 of a compound of Sb, Te, Hg or Tl can be too wide as well as too narrow."], "caution": "Some of these results are doubtful; see the notes after them.", "structure": {"cell": {"a": 6.528, "c": 30.432}, "sites": [["Fr", "6c", 0, 0, 0.2082], ["Fr", "6c", 0, 0, 0.3693], ["Zn", "3a", 0, 0, 0], ["Sb", "6c", 0, 0, 0.0812]], "relaxed_in": "r²SCAN+rVV10", "starting_structure": "a guess, made by putting other elements into a structure that a learned potential had relaxed, and scaling its cell"}, "values": {"filled_shells": {"Zn 3d": {"electrons_per_atom": 10.0, "centre_eV": -6.9, "lower_mark_eV": -7.3, "upper_mark_eV": -6.6}, "Sb 5s": {"electrons_per_atom": 1.8, "centre_eV": -7.94, "lower_mark_eV": -9.3, "upper_mark_eV": -5.5}, "Sb 5p": {"electrons_per_atom": 4.6, "centre_eV": -0.79, "lower_mark_eV": -2.8, "upper_mark_eV": -0.2}}, "shares_within_0.3_eV_of_the_valence_band_top_percent": {"Sb 5p": 89, "Zn 3d": 1, "the rest": 11}, "shares_within_0.3_eV_of_the_conduction_band_bottom_percent": {"Sb 5s": 18, "Sb 5p": 6, "the rest": 75}, "shares_of_the_highest_filled_state_percent": {"Sb 5p": 93, "Zn 3d": 1, "the rest": 6}, "shares_of_the_lowest_empty_state_percent": {"Sb 5s": 20, "Sb 5p": 1, "the rest": 78}}, "ground_state": {"method": "r²SCAN+rVV10", "program": "our DFT code", "energy_above_hull_meV_per_atom": 0, "magnetic_order": "none"}, "notes_on_the_results": {"notes": ["The rest of the states lies in shells that aren't named, such as most elements' outer s, or in no orbital, as between the atoms. At the conduction-band bottom it is so large that the named shells are a poor description. Most metals' empty p shells aren't projected on, so their neighbours' counts and shares take in part of that weight."]}, "run_times": {"this_property": ["Our DFT code, r²SCAN+rVV10 single point with density of states (7 atoms, 6×6×6 k-mesh, 10×10×10 k-mesh for the density of states): 48 s on 16 vCPUs (Intel Xeon)."]}}